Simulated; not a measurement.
{"material": "amorphous Fe₆₄Hf₁₉B₁₇", "nominal_atomic_percent": {"B": 17.0, "Fe": 64.0, "Hf": 19.0}, "how_its_cells_were_made": "The learned potential PET-OMat-S 1.0 cooled 4 melts of about 100 atoms (starting temperature 3500 to 4200 K) at 98 to 110 K/ps, with its pressure corrected to DFT's, to 45% of their starting temperature, and then to 300 K in a few ps. VASP, in r²SCAN at one k-point, with collinear spin from a ferromagnetic start, then relaxed each glass's atoms and volume at 0 K. So fast a quench leaves more disorder than a real glass has, and the composition may really crystallise or unmix.", "cell": "Number 3 of 4. One cell's values scatter about the glass's.", "atoms_in_the_cell": {"B": 16, "Fe": 63, "Hf": 19}, "structure": {"method": "A learned potential's quench, relaxed in r²SCAN by VASP.", "cubic_cell_side_angstrom": 10.725, "positions_angstrom": {"B": [[3.53, 5.67, 1.01], [1.83, 4.29, 6.0], [1.49, 4.12, 4.24], [10.28, 9.24, 1.88], [8.21, 8.82, 7.19], [4.79, 6.11, 5.9], [0.07, 4.4, 9.92], [0.44, 10.24, 8.2], [9.83, 1.88, 0.79], [8.08, 3.75, 6.23], [7.45, 8.28, 1.23], [2.74, 8.66, 1.29], [4.26, 5.56, 2.6], [9.58, 3.79, 8.87], [2.76, 6.86, 8.5], [7.56, 1.39, 8.05]], "Fe": [[6.38, 4.95, 6.52], [6.84, 6.95, 4.95], [0.84, 3.2, 0.8], [9.25, 5.13, 7.13], [6.0, 7.91, 6.9], [7.55, 6.17, 0.37], [6.38, 0.35, 3.76], [7.89, 3.06, 4.35], [4.15, 9.45, 2.82], [0.79, 0.38, 4.39], [8.63, 5.26, 4.82], [10.26, 9.48, 6.36], [3.76, 10.09, 0.3], [2.08, 8.2, 4.47], [4.69, 3.4, 8.25], [2.85, 7.15, 2.55], [1.83, 2.05, 2.91], [9.42, 7.87, 0.35], [0.3, 1.17, 6.82], [10.4, 5.54, 1.03], [0.66, 6.7, 9.67], [0.44, 6.08, 3.93], [6.29, 10.1, 1.11], [9.04, 3.74, 0.28], [4.63, 7.28, 4.06], [9.07, 10.69, 8.23], [6.48, 6.27, 2.58], [2.45, 2.67, 7.59], [0.77, 7.58, 1.78], [3.87, 1.22, 4.63], [6.44, 8.69, 3.13], [7.76, 6.71, 7.75], [7.83, 9.23, 5.11], [4.11, 3.56, 5.82], [1.84, 2.3, 5.28], [3.48, 7.55, 6.58], [8.43, 9.88, 2.63], [4.17, 1.04, 7.28], [10.48, 3.62, 5.58], [10.47, 9.02, 3.99], [8.9, 10.31, 0.26], [9.2, 5.83, 9.46], [1.84, 10.0, 2.54], [9.85, 8.33, 8.57], [3.14, 3.47, 1.19], [7.84, 4.43, 2.37], [8.43, 1.71, 9.88], [5.8, 2.69, 3.54], [5.51, 4.9, 4.18], [9.14, 2.43, 7.32], [3.47, 2.17, 9.92], [10.46, 0.59, 2.16], [1.99, 1.08, 0.7], [6.7, 10.32, 7.29], [0.6, 4.12, 7.79], [3.21, 5.21, 7.2], [2.91, 5.72, 4.7], [1.56, 8.5, 8.29], [2.43, 0.33, 8.86], [3.54, 3.58, 3.5], [9.24, 7.41, 5.79], [1.81, 5.0, 2.3], [2.74, 7.25, 10.56]], "Hf": [[5.15, 6.16, 8.86], [7.24, 3.83, 8.76], [4.18, 9.06, 8.64], [6.29, 2.08, 6.19], [4.97, 9.63, 5.4], [5.59, 4.19, 0.86], [5.07, 7.64, 0.93], [0.89, 9.49, 10.54], [9.02, 0.85, 4.88], [2.48, 4.67, 9.74], [10.18, 3.35, 2.94], [7.2, 8.64, 9.52], [0.91, 6.63, 6.66], [7.67, 1.69, 1.83], [4.39, 1.26, 1.9], [0.32, 1.86, 9.37], [8.9, 7.18, 2.91], [2.19, 10.14, 6.37], [5.8, 0.98, 9.63]]}}, "density": {"method": "The volume that VASP's r²SCAN gave after the learned potential's quench.", "known_error": "Against 31 measured amorphous metals it was 3% high on average, and its root-mean-square error in a change was 9%.", "g_per_cm3": 9.53}}